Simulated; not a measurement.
{"formula": "Y3Ni2Si4", "space_group": "C2/m", "property": "plasma frequency and Fermi velocity", "method": {"name": "r²SCAN", "program": "The DFT code and BoltzTraP2 26.3.1", "known_error": "In our tests on 28 metals, its plasma frequencies missed the measured ones by 13% in the median and were mostly too high, most of all in the magnets Fe and FeSn, at 1.7 and 2.6 times the measured."}, "notes": ["BoltzTraP2 interpolated the bands from 7281 irreducible k-points. The sums over the Fermi surface are at 300 K, without spin–orbit coupling. The plasma frequency is Drude's, unscreened. All electrons are taken to have one mean free path λ, which isn't calculated. Correlations that make electrons heavier are left out."], "structure": {"cell": {"a": 10.343, "b": 4.056, "c": 7.907, "beta": 105.85}, "sites": [["Y", "2a", 0, 0, 0], ["Y", "4i", 0.3779, 0, 0.3069], ["Ni", "4i", 0.3138, 0, 0.6441], ["Si", "4i", 0.0984, 0, 0.4102], ["Si", "4i", 0.2824, 0, 0.9258]], "relaxed_in": "r²SCAN", "starting_structure": "a calculated one from the Alexandria database"}, "values": {"plasma_frequency_eV": 3.12, "rms_fermi_velocity_1e5_m_per_s": 3.66, "resistivity_times_mean_free_path_1e-16_ohm_m2": 19.9, "lowest_plasma_frequency_eV": 2.37, "highest_plasma_frequency_eV": 3.47, "resistivity_times_mean_free_path_along_best_axis_1e-16_ohm_m2": 16.9, "resistivity_times_mean_free_path_along_worst_axis_1e-16_ohm_m2": 30.5}, "ground_state": {"method": "r²SCAN", "program": "dft", "energy_above_hull_meV_per_atom": 62, "magnetic_order": "none"}, "notes_on_the_results": {"notes": ["The plasma frequency is 3.47 eV along b, 3.39 at 18° from a and 2.37 at 18° from the normal to the ab plane, with a root mean square of 3.12. On their own k-mesh, these sums have 0.49 states per eV and atom at the Fermi level.", "The resistivity times λ is 30.5 × 10⁻¹⁶ Ω m² at 15° from the normal to the ab plane and 16.9 across that direction, with a harmonic mean of 19.9.", "The remaining notes are on the crystal's structure and ground state.", "Another structure of this formula, one built by analogy with a form of Y₃Ni₂Ga₄, in space group C2/m too but with its atoms arranged differently, lies 55 meV per atom below the crystal."]}, "run_times": {"this_property": ["r²SCAN single point with band energies, 13 runs (9 atoms, 288 k-points): from 9 s (bands at 134 k-points) to 55 s (bands at 1,821 k-points) on 16 vCPUs, summing to 4.8 min.", "BoltzTraP2, band interpolation and Boltzmann transport, 4 runs (9 atoms, 5 bands): from 4 s (134 irreducible k-points) to 40 s (2,664 irreducible k-points) on 4 vCPUs (AMD EPYC), summing to 56 s.", "BoltzTraP2, band interpolation and Boltzmann transport (9 atoms, 5 bands, 7,281 irreducible k-points): 2.6 min on 32 vCPUs (AMD EPYC).", "Together these used 2.7 vCPU-hours."]}}